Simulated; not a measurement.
{"formula": "RbNbO(AsO4)Cl", "space_group": "P4/nmm", "property": "orbital make-up of the electronic states", "method": {"name": "r²SCAN, with Löwdin's projections of the states", "program": "our DFT code", "known_error": "In our tests on 61 crystals, our DFT code and VASP agreed within 0.05 eV on a centre and 1 point on a share nine times in ten, but another choice of orbitals often changes a share by 10 to 60% of itself, and typically moves a centre by 0.1 eV, or by 0.3 for an early metal's d and 0.7 for a metal's p."}, "notes": ["Our DFT code projects the states on free atoms' orbitals, made orthogonal by Löwdin's method, and our own script averages over energy, so counts and shares are approximate.", "A shell's centre is the mean energy of the middle 80% of its filled states, over all its element's atoms, and its marks are the means around their 10% and 90% points. Its count includes its share of the bonds, so a formally empty shell has one too.", "What a shell has below the lowest energy that is counted, as in the 2s bands of N, O and F, is left out, so its count can be short.", "Energies are from the valence-band top, and states are counted down to −12 eV, or −17 for Rb 4p and As 4s. A shell may have gaps between its marks, so its centre is a mean and needn't be a level. Weight in a distant band can pull a mark far out, and the centre too.", "The shares of the highest filled and the lowest empty state are means over any states that are degenerate with them. Those within 0.3 eV can differ, since a flatter band nearby can outweigh that state.", "The rest of the states lies in shells that aren't named, such as most elements' outer s, or in no orbital, as between the atoms. Most metals' empty p shells aren't projected on, so their neighbours' counts and shares take in part of that weight.", "These states are calculated without spin–orbit coupling, which would split Rb 4p.", "The remaining notes are on the crystal's structure and ground state.", "In a wide-gap oxide of Ti, V, Nb, Ta, Mo or W, the gap in r²SCAN is typically 0 to 15% below the measured edge of absorption, by our tests."], "values": {"filled_shells": {"Rb 4p": {"electrons_per_atom": 6.0, "centre_eV": -8.11, "lower_mark_eV": -8.2, "upper_mark_eV": -8.1}, "Nb 4d": {"electrons_per_atom": 2.6, "centre_eV": -3.3, "lower_mark_eV": -6.1, "upper_mark_eV": -1.6}, "As 4s": {"electrons_per_atom": 0.5, "centre_eV": -8.88, "lower_mark_eV": -9.1, "upper_mark_eV": -7.7}, "As 4p": {"electrons_per_atom": 1.1, "centre_eV": -5.17, "lower_mark_eV": -6.1, "upper_mark_eV": -2.7}, "O 2p": {"electrons_per_atom": 4.9, "centre_eV": -2.56, "lower_mark_eV": -5.9, "upper_mark_eV": -1.0}, "Cl 3p": {"electrons_per_atom": 5.7, "centre_eV": -0.29, "lower_mark_eV": -1.3, "upper_mark_eV": -0.1}}, "shares_within_0.3_eV_of_the_valence_band_top_percent": {"Cl 3p": 84, "O 2p": 12, "Nb 4d": 1, "the rest": 2}, "shares_within_0.3_eV_of_the_conduction_band_bottom_percent": {"Nb 4d": 71, "O 2p": 17, "As 4p": 5, "the rest": 5}, "shares_of_the_highest_filled_state_percent": {"Cl 3p": 71, "O 2p": 26, "the rest": 3}, "shares_of_the_lowest_empty_state_percent": {"Nb 4d": 72, "O 2p": 15, "As 4p": 7, "the rest": 5}}, "structure": {"origin_choice": 2, "cell": {"a": 6.685, "c": 7.773}, "sites": [["Rb", "2a", 0.75, 0.25, 0], ["Nb", "2c", 0.25, 0.25, 0.4003], ["As", "2b", 0.75, 0.25, 0.5], ["O", "2c", 0.25, 0.25, 0.6199], ["O", "8i", 0.25, 0.5523, 0.3658], ["Cl", "2c", 0.25, 0.25, 0.0556]], "relaxed_in": "r²SCAN", "starting_structure": "a calculated one from the Materials Project"}, "ground_state": {"method": "r²SCAN", "program": "our DFT code", "energy_above_hull_meV_per_atom": 10, "magnetic_order": "none"}, "notes_on_the_results": {"notes": ["The highest energy at which Rb 4p holds most of the states is −8.05 eV, and the next band begins 1.60 eV above that."]}, "run_times": {"this_property": ["Our DFT code, r²SCAN single point with density of states (18 atoms, 4×4×4 k-mesh, 567-point k-mesh for the density of states): 24 s on 16 vCPUs (AMD EPYC)."]}}